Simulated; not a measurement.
{"formula": "Sc4FeRh", "space_group": "C2/c", "property": "orbital make-up of the electronic states", "method": {"name": "r²SCAN, with Löwdin's projections of the states", "program": "our DFT code", "known_error": "In our tests on 61 crystals, our DFT code and VASP agreed within 0.05 eV on a centre and 1 point on a share nine times in ten, but another choice of orbitals often changes a share by 10 to 60% of itself, and typically moves a centre by 0.1 eV, or by 0.3 for an early metal's d and 0.7 for a metal's p."}, "notes": ["Our DFT code projects the states on free atoms' orbitals, made orthogonal by Löwdin's method, and our own script averages over energy, so counts and shares are approximate.", "A shell's centre is the mean energy of the middle 80% of its filled states, over all its element's atoms, and its marks are the means around their 10% and 90% points. Its count includes its share of the bonds, so a formally empty shell has one too.", "Energies are from the Fermi level, and states are counted down to −12 eV, or −17 for Sc 3d. A shell may have gaps between its marks, so its centre is a mean and needn't be a level. Weight in a distant band can pull a mark far out, and the centre too.", "Densities of states are of both spins, and are converged to about 5%, except beside narrow peaks and in dips. Those at the Fermi level are averaged over about 0.1 eV, so beside a steep edge they take in its tail.", "The rest of the states lies in shells that aren't named, such as most elements' outer s, or in no orbital, as between the atoms. Most metals' empty p shells aren't projected on, so their neighbours' counts and shares take in part of that weight.", "The d shell of Sc is wide enough to take in part of the neighbours' states, so its weight in the filled states and at the Fermi level can be too high.", "The remaining notes are on the crystal's structure and ground state.", "r²SCAN puts the magnetic metals Cr, Fe and Co too low in energy beside many of their compounds, so one that has been made can seem unstable, most of all where that element is among its competing phases.", "r²SCAN can give a metal moments that are too large, or that the real one lacks, and can choose the wrong order."], "structure": {"cell": {"a": 8.258, "b": 12.191, "c": 5.523, "beta": 120.57}, "sites": [["Sc", "8f", 0.128, 0.1773, 0.0978], ["Sc", "8f", 0.1973, 0.4364, 0.2797], ["Fe", "4e", 0, 1.0012, 0.25], ["Rh", "4e", 0, 0.64, 0.25]], "relaxed_in": "r²SCAN", "starting_structure": "a calculated one from the Alexandria database"}, "values": {"filled_shells": {"Sc 3d": {"electrons_per_atom": 1.8, "centre_eV": -1.66, "lower_mark_eV": -3.3, "upper_mark_eV": -0.3}, "Fe 3d": {"electrons_per_atom": 6.9, "centre_eV": -2.12, "lower_mark_eV": -3.2, "upper_mark_eV": -0.7}, "Rh 4d": {"electrons_per_atom": 8.5, "centre_eV": -2.8, "lower_mark_eV": -3.4, "upper_mark_eV": -1.9}}, "states_at_the_fermi_level_per_eV_per_atom": 0.8, "mean_states_per_eV_per_atom_in_ranges_from_the_fermi_level": {"−1.5 to 0 eV": 0.84, "−0.3 to 0 eV": 0.83, "0 to 0.3 eV": 0.8, "0 to 1.5 eV": 1.19}, "shares_at_the_fermi_level_percent": {"Sc 3d": 60, "Fe 3d": 16, "Rh 4d": 5, "the rest": 19}, "states_at_the_fermi_level_per_eV_per_atom_of_its_element": {"Sc 3d": 0.73, "Fe 3d": 0.75, "Rh 4d": 0.26}}, "ground_state": {"method": "r²SCAN", "program": "our DFT code", "energy_above_hull_meV_per_atom": 107, "magnetic_order": "antiferromagnetic"}, "notes_on_the_results": {"notes": ["Within 1.5 eV of the Fermi level the density of states, per eV and atom and averaged over about 0.1 eV, is highest (1.51) at the upper end of that range. Within 1.5 eV of the Fermi level it is lowest (0.59) at −0.70 eV."]}, "run_times": {"this_property": ["Our DFT code, r²SCAN single point with density of states (24 atoms, 105 k-points, 720-point k-mesh for the density of states, spin-polarised): 15 min on 32 vCPUs (AMD EPYC)."]}}